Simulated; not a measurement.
{"formula": "RbCaLaBr6", "space_group": "P-31c", "property": "refractive index and optical absorption", "method": {"name": "r²SCAN+rVV10 by independent particles, moved to HSE06's gap, without excitons, local fields, phonons or spin–orbit coupling", "program": "dft", "known_error": "In our tests on 54 crystals with direct gaps over 1.2 eV, it missed the refractive index measured below the gap by 3% on average, while Abbe numbers were about a quarter too high, and absorption near the edge was often only half the measured."}, "notes": ["r²SCAN+rVV10 misplaces the f levels of La, so the transitions from or to them are unreliable.", "The onsets rest on HSE06's gap, which is too narrow in such halides, and leave out excitons, which lower a real edge and so take back part of that error. In our tests on five, that gap lay from 1.5 eV under the measured edge of absorption to 0.3 above it.", "Coordinates of k are in the reciprocal axes of the conventional cell.", "The remaining notes are on the crystal's structure and ground state.", "The gap of a halide in r²SCAN+rVV10 is typically 25 to 35% too narrow, by our tests."], "caution": "Some of these results are doubtful; see the notes after them.", "structure": {"cell": {"a": 7.597, "c": 14.003}, "sites": [["Rb", "2b", 0, 0, 0], ["Ca", "2c", "1/3", "2/3", 0.25], ["La", "2d", "2/3", "1/3", 0.25], ["Br", "12i", 0.0058, 0.3776, 0.1308]], "relaxed_in": "r²SCAN+rVV10", "starting_structure": "a calculated one from the Alexandria database"}, "values": {"refractive_index_at_long_wavelengths": 1.69, "electronic_permittivity": 2.86, "refractive_index_at_589_nm": 1.72, "refractive_index_at_589_nm_by_polarisation": {"across c": 1.73, "along c": 1.71}, "birefringence_at_long_wavelengths": 0.014, "birefringence_at_589_nm": 0.016, "abbe_number": 36, "onset_of_direct_absorption_at_1_per_μm_eV": 5.84, "onset_above_band_gap_eV": 0.09, "onset_of_direct_absorption_at_10_per_μm_eV": 5.99, "direct_absorption_at_589_nm_per_μm": 0, "efficiency_of_an_ideal_solar_cell_0.5_μm_thick_by_direct_absorption_percent": 0.0}, "ground_state": {"method": "r²SCAN+rVV10", "program": "dft", "energy_above_hull_meV_per_atom": 59, "magnetic_order": "none"}, "notes_on_the_results": {"notes": ["Every transition is moved up by 1.25 eV, which makes the least direct gap 5.80 eV, as in HSE06. The band gap in HSE06 is 5.75 eV, and without phonons nothing is absorbed between the two.", "The transition across r²SCAN+rVV10's least direct gap, at a point near k = (0.27, 0, 0), is forbidden or nearly so: its Kane energy 2|p|²/m is under 0.01 eV. The first transition at that point whose mean Kane energy is 1 eV or more lies 0.92 eV higher.", "Up to 13 eV, the mean ε₂, smoothed by 0.1 eV, has peaks of 3.6 at 6.9 eV, 4.3 at 8.1 eV and 4.8 at 8.7 eV.", "Spin–orbit coupling, which is left out, narrows the least direct gap by 0.09 eV, and may move the onsets by as much."]}, "run_times": {"this_property": ["HSE06 single point with band energies (18 atoms, 12 k-points, bands at 3 k-points): 31 s on 16 vCPUs (Intel Xeon).", "r²SCAN+rVV10 single point with independent-particle optics (18 atoms, 32 k-points, 223 bands, k·p interpolation between the k-points): 2.5 min on 4 vCPUs (Intel Xeon).", "r²SCAN+rVV10 single point with independent-particle optics (18 atoms, 32 k-points, 1 k-point for the optics, 96 empty bands): 69 s on 4 vCPUs (Intel Xeon).", "Together these used 23 vCPU-minutes."]}}